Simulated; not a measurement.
{"formula": "LuPtSb", "space_group": "F-43m", "property": "a calculation that gave no result", "of": {"calculation": "an absorption spectrum with spin–orbit coupling", "settings": {"gap": "HSE06", "wavelength": 589, "thickness": 500}}, "method": {"name": "an absorption spectrum with spin–orbit coupling, for the crystal as relaxed in r²SCAN", "program": "dft"}, "notes": ["The remaining notes are on the crystal's structure and ground state.", "The ground state's two gaps alone don't show whether spin–orbit coupling has inverted the bands.", "With spin–orbit coupling a gap in r²SCAN is usually too narrow, unless the bands are inverted, so it needn't be nearer the real one than the gap without."], "caution": "The crystal's structure or ground state is in some doubt; see the notes after the results.", "structure": {"cell": {"a": 6.494}, "sites": [["Lu", "4a", 0, 0, 0], ["Pt", "4c", 0.25, 0.25, 0.25], ["Sb", "4b", 0.5, 0.5, 0.5]], "relaxed_in": "r²SCAN", "starting_structure": "a calculated one from the Materials Project"}, "ground_state": {"method": "r²SCAN", "program": "dft", "energy_above_hull_meV_per_atom": 0, "magnetic_order": "none"}, "notes_on_the_results": {"notes": ["With spin–orbit coupling r²SCAN's bands have no gap, against 0.13 eV without it, and a metal's spectrum with the coupling hasn't been set up here.", "The remaining notes are on the crystal's structure and ground state.", "Without spin–orbit coupling, a narrow gap in r²SCAN of a compound of Sb, Te, Hg or Tl can be too wide as well as too narrow."]}, "run_times": {"this_calculation": ["r²SCAN single point (3 atoms, 5×5×5 k-mesh): 5 s on 4 vCPUs (AMD EPYC).", "r²SCAN+SOC single point with band energies (3 atoms, 6×6×6 k-mesh, with a search for the band edges over many further k-points): 10 s on 4 vCPUs (AMD EPYC).", "Together these used 60 vCPU-seconds."]}}